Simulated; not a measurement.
{"formula": "Gd2BiO2", "space_group": "I4/mmm", "property": "plasma frequency and Fermi velocity", "method": {"name": "r²SCAN", "program": "The DFT code and BoltzTraP2 26.3.1", "known_error": "In our tests on 28 metals, its plasma frequencies missed the measured ones by 13% in the median and were mostly too high, most of all in the magnets Fe and FeSn, at 1.7 and 2.6 times the measured."}, "notes": ["BoltzTraP2 interpolated the bands from 1156 irreducible k-points. The sums over the Fermi surface are at 300 K, without spin–orbit coupling. The plasma frequency is Drude's, unscreened. All electrons are taken to have one mean free path λ, which isn't calculated. Correlations that make electrons heavier are left out.", "These are the figures of the magnetic order that is given, and can change much with that order.", "The remaining notes are on the crystal's structure and ground state.", "Without a U, r²SCAN can turn an insulating oxide or halide with moments into a metal.", "r²SCAN can choose the wrong magnetic order in a metal."], "caution": "Some of these results are doubtful; see the notes after them.", "values": {"plasma_frequency_eV": 4.61, "rms_fermi_velocity_1e5_m_per_s": 11.6, "resistivity_times_mean_free_path_1e-16_ohm_m2": 26.8, "lowest_plasma_frequency_eV": null, "highest_plasma_frequency_eV": 5.64, "resistivity_times_mean_free_path_along_best_axis_1e-16_ohm_m2": 17.9, "resistivity_times_mean_free_path_along_worst_axis_1e-16_ohm_m2": null}, "structure": {"cell": {"a": 3.909, "c": 13.64}, "sites": [["Gd", "4e", 0, 0, 0.3335], ["Bi", "2a", 0, 0, 0], ["O", "4d", 0, 0.5, 0.25]], "relaxed_in": "r²SCAN", "starting_structure": "a calculated one from the Materials Project"}, "ground_state": {"method": "r²SCAN", "program": "dft", "energy_above_hull_meV_per_atom": 0, "magnetic_order": "antiferromagnetic"}, "notes_on_the_results": {"notes": ["The plasma frequency is 5.64 eV in the ab plane and 0.34 along c, with a root mean square of 4.61.", "The resistivity times λ is 17.9 × 10⁻¹⁶ Ω m² in the ab plane and 4600 along c, with a harmonic mean of 26.8. A product of over 999 isn't given as a value, since it is only rough, and the k-mesh's noise can make it far too low.", "The figures for the poorest direction aren't settled, since a plasma frequency differs by 0.10 eV between the two densest k-meshes that were used."]}, "run_times": {"this_property": ["r²SCAN single point with band energies, 8 runs (10 atoms, 512 k-points, spin-polarised): from 47 s (bands at 320 k-points) to 2.4 min (bands at 578 k-points) on 16 vCPUs, summing to 12 min.", "BoltzTraP2, band interpolation and Boltzmann transport, 4 runs (10 atoms, 4 bands): from 7 s (80 irreducible k-points) to 11 s (1,156 irreducible k-points) on 4 vCPUs (AMD EPYC), summing to 32 s.", "Together these used 3.2 vCPU-hours."]}}